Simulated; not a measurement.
{"formula": "Fe2Co2Ni2GaAl", "space_group": "P-4m2", "property": "magnetic moments under pressure", "method": {"name": "r²SCAN, from cells of slightly less and more volume with the shape and atoms relaxed, at 0 K", "program": "dft", "known_error": "In our tests of r²SCAN on three strongly magnetic metals, the net moment's fall with pressure was within 12% of the measured one in two of them, but three times too small in YFe₂, and in 29 crystals whose d ln m/d ln V was 1 or more, another meta-GGA found no magnetic order in half, and typically differed by a factor of two in the rest."}, "notes": ["The remaining notes are on the crystal's structure and ground state.", "r²SCAN puts the magnetic metals Cr, Fe and Co too low in energy beside many of their compounds, so one that has been made can seem unstable, most of all where that element is among its competing phases.", "r²SCAN can give a metal moments that are too large, or that the real one lacks, and can choose the wrong order."], "structure": {"cell": {"a": 4.044, "c": 5.737}, "sites": [["Fe", "1a", 0, 0, 0], ["Fe", "1c", 0.5, 0.5, 0.5], ["Co", "2g", 0, 0.5, 0.2503], ["Ni", "2g", 0, 0.5, 0.7493], ["Ga", "1b", 0.5, 0.5, 0], ["Al", "1d", 0, 0, 0.5]], "relaxed_in": "r²SCAN", "starting_structure": "a calculated one from the Open Quantum Materials Database"}, "values": {"log_moment_slope_with_log_volume": 0.44, "hydrostatic_bulk_modulus_GPa": 181}, "ground_state": {"method": "r²SCAN", "program": "dft", "energy_above_hull_meV_per_atom": 61, "magnetic_order": "ferromagnetic"}, "notes_on_the_results": {"notes": ["With 2% less and more volume (steps of 0.02 in ln V), and the shape and atoms relaxed, in the same magnetic order, the pressure changes by +3.79 and −3.47 GPa, which is a bulk modulus of 181 GPa. Each 1% of volume changes a by 0.34% and c by 0.32%.", "The integral of the spin density's size, which is 1.48 μB per atom, changes by −0.92% when squeezed and by +0.85% when stretched, so d ln m/d ln V is 0.44. The net moment changes by −0.074 and +0.064 μB per formula unit."]}, "run_times": {"this_property": ["r²SCAN relaxation in a fixed cell, 5 runs (8 atoms, 864 k-points, spin-polarised): from 37 s (2 steps) to 44 s (4 steps) on 16 vCPUs (Intel Xeon), summing to 3.4 min."]}}